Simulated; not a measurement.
{"formula": "SrDy2S4", "space_group": "Pnma", "property": "lattice thermal conductivity", "of": {"temperature_K": 600}, "method": {"name": "the phonons' Boltzmann equation with three-phonon, four-phonon and isotope scattering, and wave-like tunnelling between branches, on forces from r²SCAN", "program": "Our DFT code, phono3py 4.13 and FourPhonon 1.3, with our own scripts for the force constants", "known_error": "In our test of r²SCAN near 300 K on 7 crystals with such strongly damped phonons, it was typically a factor of 1.4 from the measured value, and mostly too low."}, "notes": ["The crystal is taken as perfectly ordered, and any mixing of its elements on one kind of site, as in a solid solution, would usually lower the conductivity, and greatly if their masses differ widely.", "The conductivity is a mean over directions, for the perfect lattice as it is at 0 K, whether or not that survives to this temperature.", "The force constants were fitted to the forces in 50 randomly displaced supercells, with Born charges found by perturbation theory in our DFT code with r²SCAN.", "The strongest bonds set the cubic forces' share, which says little of a loosely held atom.", "The carriers' medians are weighted by the heat that each mode carries, and that of the free path needn't be the product of the other two. These medians follow whichever modes still carry the heat, so more scattering can raise them.", "The carriers' speed along a direction is only its part that way, and the figures that name no direction are of the mean.", "Branches are counted from the lowest at each wavevector.", "The phonons' mesh has 195 wavevectors, and a listed mode's share of the heat is that of all its equivalent wavevectors together. The modes nearest Γ also stand for the longer waves that the mesh misses, so their shares, and those of the lowest frequencies, depend on the mesh.", "Tunnelling between branches is in the conductivity, and is left out of the shares of the heat and of the medians.", "The 4f levels of Dy, which scatter phonons and hold heat in a real crystal, are left out.", "An element's sites are numbered in the order in which the structure lists them.", "Wavevectors q are in the reciprocal axes of the conventional cell.", "Our tests of these vibrations against measurement had no crystal with a partly filled 4f shell in the core.", "The remaining notes are on the crystal's structure and ground state.", "Dy is calculated as trivalent, with its 4f electrons held in the core, so their moment and levels are left out. Its PAW file is pslibrary's, regenerated with an added f projector that was set by agreement with VASP.", "The gap in r²SCAN is usually too narrow, but the 4f levels that are left out, above all Pr's and Tb's, can really lie inside a wide gap, and make the real one narrower still."], "caution": "Some of these results are doubtful; see the notes after them.", "structure": {"cell": {"a": 12.018, "b": 3.986, "c": 14.331}, "sites": [["Sr", "4c", 0.2421, 0.25, 0.1619], ["Dy", "4c", 0.0674, 0.25, 0.3897], ["Dy", "4c", 0.0813, 0.25, 0.8992], ["S", "4c", 0.0859, 0.25, 0.5783], ["S", "4c", 0.2929, 0.25, 0.8259], ["S", "4c", 0.3704, 0.25, 0.5272], ["S", "4c", 0.4767, 0.25, 0.284]], "relaxed_in": "r²SCAN", "starting_structure": "a calculated one from the Materials Project"}, "values": {"conductivity_W_per_m_K": 1.2, "conductivity_by_axis_W_per_m_K": {"a": 0.74, "b": 1.8, "c": 1.0}, "isotopically_pure_conductivity_W_per_m_K": 1.2, "conductivity_in_100_nm_grains_W_per_m_K": 0.98, "conductivity_by_axis_within_one_100_nm_grain_W_per_m_K": {"a": 0.63, "b": 1.5, "c": 0.83}, "frequency_below_which_heat_is_carried_in_100_nm_grains_cm-1": {"50%": 49, "90%": 114}, "percent_of_heat_by_the_lowest_three_branches_in_100_nm_grains": 45, "lattice_thermal_diffusivity_mm2_per_s": 0.71, "isochoric_heat_capacity_MJ_per_m3_K": 1.66, "heat_carriers": {"median_free_path_nm": 16, "median_speed_km_per_s": 2.2, "median_lifetime_ps": 5.2, "percent_of_heat_capacity_that_carries_half_the_heat": 0.58}, "heat_carriers_along_the_best_direction": {"median_speed_km_per_s": 1.6, "median_lifetime_ps": 3.8, "percent_of_heat_capacity_that_carries_half_the_heat": 0.72}, "heat_carriers_along_the_worst_direction": {"median_speed_km_per_s": 1.6, "median_lifetime_ps": 6.9, "percent_of_heat_capacity_that_carries_half_the_heat": 0.29}, "frequency_below_which_heat_is_carried_cm-1": {"50%": 41, "90%": 104}, "percent_of_heat_by_frequency_cm-1": {"0 to 20": 8, "20 to 40": 40, "40 to 60": 20, "60 to 80": 14, "80 to 100": 6, "100 to 120": 4, "120 to 140": 2, "140 to 160": 1, "over 160": 4}, "percent_of_heat_by_branch": {"1": 16, "2": 23, "3": 14, "4": 7, "5": 6, "6": 4, "7 to 84": 31}, "modes_that_carry_the_most_heat": [{"branch": 3, "at": "q = (0, 1/13, 0)", "equivalent_wavevectors": 2, "frequency_cm-1": 32, "speed_km_per_s": 4.9, "lifetime_ps": 25, "percent_of_heat": 6.9}, {"branch": 2, "at": "q = (1/5, 1/13, 1/3)", "equivalent_wavevectors": 8, "frequency_cm-1": 30, "speed_km_per_s": 2.5, "lifetime_ps": 17, "percent_of_heat": 4.0}, {"branch": 2, "at": "q = (0, 1/13, 1/3)", "equivalent_wavevectors": 4, "frequency_cm-1": 27, "speed_km_per_s": 2.5, "lifetime_ps": 26, "percent_of_heat": 3.6}, {"branch": 4, "at": "q = (0, 0, 1/3)", "equivalent_wavevectors": 2, "frequency_cm-1": 38, "speed_km_per_s": 4.3, "lifetime_ps": 11, "percent_of_heat": 3.1}, {"branch": 3, "at": "q = (1/5, 1/13, 0)", "equivalent_wavevectors": 4, "frequency_cm-1": 38, "speed_km_per_s": 4.3, "lifetime_ps": 8.0, "percent_of_heat": 2.8}, {"branch": 6, "at": "q = (1/5, 1/13, 1/3)", "equivalent_wavevectors": 8, "frequency_cm-1": 52, "speed_km_per_s": 3.8, "lifetime_ps": 4.8, "percent_of_heat": 2.6}, {"branch": 5, "at": "q = (1/5, 0, 1/3)", "equivalent_wavevectors": 4, "frequency_cm-1": 42, "speed_km_per_s": 4.0, "lifetime_ps": 6.0, "percent_of_heat": 2.2}, {"branch": 2, "at": "q = (0, 1/13, 0)", "equivalent_wavevectors": 2, "frequency_cm-1": 18, "speed_km_per_s": 2.7, "lifetime_ps": 22, "percent_of_heat": 1.9}], "heat_capacity_weighted_anharmonic_linewidth_percent_of_frequency": 4.9, "cubic_forces_at_classical_thermal_displacements_percent_of_harmonic": 25, "four_phonon_percent_of_heat_carrying_phonons_scattering": 14, "tunnelling_percent_of_conductivity": 20}, "ground_state": {"method": "r²SCAN", "program": "our DFT code", "energy_above_hull_meV_per_atom": 0, "magnetic_order_without_4f_moments": "none"}, "notes_on_the_results": {"notes": ["The conductivity would be 15% higher without four-phonon scattering, and 1% lower in the relaxation-time approximation.", "Our own correction for the longest sound waves, which phono3py's mesh samples poorly, gives 14% of the conductivity.", "The grains' walls are taken to scatter every phonon. The conductivity in grains includes 0.23 W/(m K) of tunnelling, which was calculated again with the walls' scattering added to the modes' widths. The values by axis within one grain include tunnelling.", "Tunnelling isn't calculated again for the mean values without four-phonon scattering and with one isotope of each element, but is held at 0.23 W/(m K).", "By the fitted force constants, the lowest optical mode at Γ is 41 cm⁻¹, moving the atoms mostly along a, with 69% of its kinetic energy on Dy (44% on Dy1 and 26% on Dy2), 20% on S and 10% on Sr; and the lowest mode of the waves that double the cell, at q = (0, 0, 1/2), is 25 cm⁻¹, moving the atoms mostly along a, with 62% of its kinetic energy on Dy (33% on Dy1 and 29% on Dy2), 23% on S and 15% on Sr. Under 40 cm⁻¹ the fit can be off by tens of cm⁻¹, and can hide a weak instability. A mode can be low because its atoms are heavy, so these shares needn't show which atom is held most loosely.", "At 600 K its phonons are strongly damped. Heat then also shifts their frequencies, which is left out, and can change the value by a third or more.", "A separate calculation of its harmonic spectrum, by frozen waves, found no imaginary mode at its own wavevectors."]}, "run_times": {"this_property": ["Drawing of randomly displaced supercells: 2 s on 4 vCPUs (AMD EPYC).", "Our DFT code, r²SCAN single point, 54 runs: from 18 s (84 atoms, 4 k-points) to 98 s (140 atoms, 2×2×2 k-mesh) on 16 vCPUs (AMD EPYC), summing to 33 min.", "Our DFT code, r²SCAN DFPT permittivity and Born charges with their ground state (28 atoms, 24 k-points, 160-point k-mesh for the field's response in a reduced basis): 12 min on 16 vCPUs (AMD EPYC).", "phono3py and FourPhonon, phonon Boltzmann transport with three-phonon scattering and randomly sampled four-phonon processes, after a fit of force constants to given forces (28 atoms, 195 three-phonon q-points): 7.2 min on 16 vCPUs (AMD EPYC).", "Together these used 14 vCPU-hours."]}}